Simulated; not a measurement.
{"formula": "Sc6Ni2Au", "space_group": "Immm", "property": "Mössbauer parameters", "of": {"nucleus": "197Au"}, "method": {"name": "r²SCAN", "program": "dft", "known_error": "Those of linear gold(I) were 11 to 38% too small, and those of square-planar gold(III) up to 1.9 mm/s off, most of all where the measured one is near zero."}, "notes": ["Spin–orbit coupling is left out, which can move the gradients at and beside Au. In our tests it moved some heavy elements' by next to nothing, and Bi's in Bi₂Se₃ by over half.", "The line was fitted to shifts from −1.47 to +2.45 mm/s, so one outside that range may be further off."], "values": {"sites": {"Au1": {"isomer_shift_mm_per_s": null, "quadrupole_splitting_mm_per_s": -0.36, "Vzz_1e21_V_per_m2": -3.21, "asymmetry": 0.53, "Vzz_axis": "along a"}, "Au2": {"isomer_shift_mm_per_s": null, "quadrupole_splitting_mm_per_s": -1.13, "Vzz_1e21_V_per_m2": -10.6, "asymmetry": 0.15, "Vzz_axis": "along a"}}}, "structure": {"cell": {"a": 8.72, "b": 8.809, "c": 9.141}, "sites": [["Sc", "8l", 0, 0.3001, 0.2391], ["Sc", "8m", 0.2031, 0, 0.1716], ["Sc", "8n", 0.2834, 0.3154, 0], ["Ni", "4g", 0, 0.1472, 0], ["Ni", "4i", 0, 0, 0.3734], ["Au", "2b", 0, 0.5, 0.5], ["Au", "2d", 0.5, 0, 0.5]], "relaxed_in": "r²SCAN", "starting_structure": "a calculated one from the Alexandria database"}, "ground_state": {"method": "r²SCAN", "program": "dft", "energy_above_hull_meV_per_atom": 22, "magnetic_order": "none"}, "notes_on_the_results": {"notes": ["The parameters are for atoms at rest. Velocities are for the γ ray of 77.3 keV. The splitting has the sign of eQVzz, for the ground level's tabulated quadrupole moment Q of +547 mb (Stone, IAEA, INDC(NDS)-0833, 2021). A site's number counts its element's sites in the structure's order.", "At Au1 the isomer shift comes out as +4.96 mm/s.", "At Au2 the isomer shift comes out as +6.44 mm/s.", "By Löwdin's projections in the DFT code, Au1's d orbitals hold 9.53 electrons, and dxy + dx²−y² − (dxz + dyz)/2 − dz² is 0.00, with z along the axis of Vzz; Au2's d orbitals hold 9.54 electrons, and dxy + dx²−y² − (dxz + dyz)/2 − dz² is 0.00, with z along the axis of Vzz. These counts move charge from anions to cations, so they compare only between sites with like neighbours, and to about 0.03 electron. A positive imbalance makes Vzz more positive, but uneven p orbitals, which aren't counted, often outweigh it.", "The isomer shift is against a source in Pt, from the density at the nucleus by a straight line that is fitted to the measured shifts of 12 sites. It misses those by nearly a fifth of their range, so the shift isn't given as a value."]}, "run_times": {"this_property": ["r²SCAN single point with electric field gradients (18 atoms, 576 k-points): 2.9 min on 4 vCPUs (Intel Xeon).", "r²SCAN single point with electric field gradients on a coarser k-mesh as a check (18 atoms, 256 k-points): 85 s on 4 vCPUs (Intel Xeon).", "r²SCAN single point (18 atoms, 256 k-points): 40 s on 16 vCPUs (Intel Xeon).", "Together these used 28 vCPU-minutes."]}}